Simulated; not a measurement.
{"formula": "Sr2Sb2Se5", "space_group": "Ima2", "property": "band gap", "method": {"name": "HSE06, without phonons or spin–orbit coupling, but for the values that name the coupling", "program": "dft", "known_error": "In our tests on 27 semiconductors to which it gave under 1 eV, HSE06 missed the measured gap by 0.2 eV on average."}, "notes": ["The change that spin–orbit coupling makes to the gap is from HSE06 made self-consistent with it.", "In our tests on 16 gaps under 4 eV, HSE06 with the coupling was 0.2 eV narrower than measured on average, and it can be 1 eV narrower in an ionic crystal.", "Coordinates of k are in the reciprocal axes of the conventional cell."], "structure": {"cell": {"a": 18.283, "b": 7.766, "c": 7.88}, "sites": [["Sr", "8c", 0.1104, 0.0041, 0], ["Sb", "4a", 0, 0, 0.4782], ["Sb", "4b", 0.25, 0.5045, 0.0569], ["Se", "4b", 0.25, 0.695, 0.4264], ["Se", "8c", 0.0295, 0.7288, 0.2125], ["Se", "8c", 0.1456, 0.1291, 0.3746]], "relaxed_in": "r²SCAN+rVV10", "starting_structure": "a calculated one from the Alexandria database"}, "values": {"band_gap_eV": 0.68, "gap_type": "indirect", "valence_top_at": "Γ", "conduction_bottom_at": "zone-boundary point k = (1, 0, 0)", "least_direct_gap_eV": 0.76, "least_direct_gap_at": "Γ", "band_gap_with_spin_orbit_eV": 0.61, "gap_type_with_spin_orbit": "indirect, but nearly direct", "least_direct_gap_with_spin_orbit_eV": 0.64}, "ground_state": {"method": "r²SCAN+rVV10", "program": "dft", "energy_above_hull_meV_per_atom": 122, "band_gap_eV": 0.48, "band_gap_with_spin_orbit_eV": 0.42, "magnetic_order": "none"}, "run_times": {"this_property": ["HSE06 single point with band energies (18 atoms, 32 k-points, bands at 4 k-points): 80 s on 32 vCPUs (Intel Xeon).", "HSE06 single point with band energies (18 atoms, 9 k-points, bands at 3 k-points): 2.2 min on 16 vCPUs (Intel Xeon).", "HSE06+SOC single point with band energies (18 atoms, 9 k-points, bands at 3 k-points): 12 min on 32 vCPUs (Intel Xeon).", "Together these used 7.5 vCPU-hours."]}}